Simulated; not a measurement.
{"what": "The passage of one Nb atom through monolayer 1T-SnS₂ with two S vacancies, one in each face and as close as they can be.", "series": ["Metals through monolayer 1T-SnS₂ with two S vacancies, one in each face and as close as they can be (the metal changes)", "Nb through openings in monolayer 1T-SnS₂ (the opening changes)", "Nb through sheets with two chalcogen vacancies, one in each face and as close as they can be (the sheet changes)"], "method": "Plane-wave PAW DFT in our DFT code, with a smooth cutoff about 330 eV, Gaussian smearing of 0.01 eV, a dipole correction and a search for lower electronic states at each minimum and top. Structures, and every value that names no other method, are from r²SCAN+rVV10 on Γ alone, at its own lattice constant. The values of HSE06+rVV10, rev-vdW-DF2, RPBE are single points at those structures, and not their own minima or saddles. HSE06's rVV10 has our DFT code's own fitted damping. RPBE has no dispersion. Each value under energies includes the change that r²SCAN+rVV10 gave on a Γ-centred 3×3 k-mesh. The periodic cell is neutral, with one guest, and the sheet free-standing, with no substrate, metal film or field. Energies are static, with no zero-point or thermal terms, and with collinear spin and no spin–orbit coupling.", "search": "The learned potential PET-MAD-S 1.6 proposed the structures: it dropped the atom on up to ten spots of each face (or of one, where they're alike) and put it at 16 random places in the sheet, all within 3.4 Å of the defect's middle, and relaxed 12 ways through, of which 2 had their minima relaxed in DFT. The minima and tops given here were then relaxed in r²SCAN+rVV10, with every atom free and the cell fixed, the tops by a climbing elastic band. The atom was also dropped into the widest channel in r²SCAN+rVV10 itself. The path is the lowest over all those hops, which may be joined through copies by symmetry. Hops that looked far lower than the highest weren't climbed. No path was tried on which the atom stays behind in place of one of the sheet's, so a lower route may exist.", "lab_check": "The barriers are unchecked, as we found no measured one for a metal's passage through a known opening. Against related measurements, mostly on supported sheets or bulk crystals, r²SCAN+rVV10 missed two of our marks. Taking a top under the free atom's energy plus 0.3 eV as passable, it gave 4 of 5 reported outcomes (3 of them inferred with DFT's help), but not the only one that was blocked, Au at bilayer silica. For K on graphene it gave a binding 46% (0.46 eV) stronger, and a height just over 7% lower, than those on graphite, against marks of 25% and 7%. It met our marks on 6 bond lengths in graphene's holes (1.2% off on average; 4 are EXAFS fits of N-doped carbon powders) and on adatoms' sites and magnetism (5 of 6 right, but not Co's site).", "known_errors": "The search can miss a lower path or minimum. A second one, with other random starts and twice the effort, moved 5 of 58 random cases' barriers by over 0.1 eV: one down by 0.4 eV (53%), and four up by 8 to 14%. Another learned potential led DFT to a barrier over 0.1 eV lower in 2 of 27 (by 4 to 5%), and to such a deeper minimum in 1 of 28 (by 7% of its binding). Cells about twice as large moved 10 barriers by 0.05 eV on average (1.5% of their mean, but 45% of the smallest), and their binding energies by up to 7%, though the cases that depend most on the k-mesh weren't among them. In 4 cases VASP, on the same structures, differed by up to 0.02 eV in the barrier (at most 8%) and up to 0.13 eV in the binding energy (29% of that one).", "definitions": "A minimum counts if the guest has pulled none of the sheet's atoms from its place and lies within 4.2 Å of the defect's axis, or else only where no other was found. A landing is the lowest such one that an atom dropped from that side relaxed into, which can lie within the sheet, or at which the proposed paths stopped at over 2.0 Å from the middle on that side, if the way from there has the same top. A barrier is the path's top over that landing, so it leaves out the energy to get away again afterwards. The binding energy is the free atom's and the empty sheet's, less that of the deepest minimum that counts, which needn't lie on the path. A height is over the sheet's middle plane, as that lies about the atom. The solid metal is bcc Nb. An atom is out of its place if it has lost over half of its bonds or, except at a landing, if the guest has taken its site. Such exchanges weren't searched for, and can lie much deeper.", "empty_sheet": {"cell": "Sn16S30", "unstrained_lattice_constant_A": 3.655, "faces_are_alike": true, "widest_straight_channel_radius_to_the_nuclei_A": 2.09, "cell_moment_muB": {"r²SCAN+rVV10": 0.0, "HSE06+rVV10": 0.0, "rev-vdW-DF2": 0.0, "RPBE": 0.0}, "highest_filled_and_lowest_empty_level_from_the_upper_vacuum_eV": {"r²SCAN+rVV10": [-6.17, -5.03], "HSE06+rVV10": [-6.42, -4.85]}, "about": "This is the lowest form that was found from starts near the plain cut. One whose atoms have hopped to other sites could be lower.", "largest_move_as_the_opening_relaxed_A": 0.64}, "free_atom_moment_muB": {"r²SCAN+rVV10": 5.0, "HSE06+rVV10": 5.0, "rev-vdW-DF2": 5.0, "RPBE": 5.0}, "outcome": "A trap lies on the path, out of which the atom has to climb about 2.1 eV in r²SCAN+rVV10, more than the barrier from above.", "energies": {"barrier_from_above_eV": {"r²SCAN+rVV10": 1.64, "HSE06+rVV10": 1.9, "rev-vdW-DF2": 1.22, "RPBE": 1.19}, "binding_energy_eV": {"r²SCAN+rVV10": 6.78, "HSE06+rVV10": 6.9, "rev-vdW-DF2": 7.15, "RPBE": 6.13}, "top_over_the_free_atom_eV": {"r²SCAN+rVV10": -5.13, "HSE06+rVV10": -5.0, "rev-vdW-DF2": -5.93, "RPBE": -4.94}, "deepest_minimum_over_the_solid_metal_eV": {"r²SCAN+rVV10": -0.01}, "top_over_the_solid_metal_eV": {"r²SCAN+rVV10": 1.63}, "deepest_minimum_over_an_adatom_on_the_perfect_sheet_eV": {"r²SCAN+rVV10": -1.35, "HSE06+rVV10": -1.54, "rev-vdW-DF2": -1.02, "RPBE": -0.97}, "top_over_an_adatom_on_the_perfect_sheet_eV": {"r²SCAN+rVV10": 0.29, "HSE06+rVV10": 0.37, "rev-vdW-DF2": 0.2, "RPBE": 0.22}}, "landing_from_above": {"height_A": 1.36, "nearest_neighbours_A": {"S": [2.3, 2.3], "Sn": [2.7, 2.84, 2.84]}, "guest_hirshfeld_moment_muB": 0.76, "guest_bader_charge_e": 1.3, "sheet_bonds_opened": ["S–Sn from 2.44 to 3.17 Å", "S–Sn from 2.51 to 3.17 Å"], "sheet_bonds_made": ["S–Sn from 2.97 to 2.45 Å"], "largest_move_of_a_sheet_atom_A": 0.94, "cell_moment_muB": {"r²SCAN+rVV10": 1.0, "HSE06+rVV10": 1.0, "rev-vdW-DF2": 1.0, "RPBE": 1.0}, "highest_filled_and_lowest_empty_level_from_the_upper_vacuum_eV": {"r²SCAN+rVV10": [-5.83, -4.99], "HSE06+rVV10": [-6.1, -4.78]}}, "top_of_the_path": {"height_A": 1.2, "nearest_neighbours_A": {"S": [2.26, 2.27], "Sn": [2.72, 2.87, 2.98]}, "guest_hirshfeld_moment_muB": 0.6, "guest_bader_charge_e": 1.37, "sheet_bonds_opened": ["S–Sn from 2.58 to 4.51 Å", "S–Sn from 2.44 to 3.28 Å", "S–Sn from 2.51 to 3.32 Å"], "sheet_bonds_made": ["S–Sn from 2.97 to 2.51 Å"], "largest_move_of_a_sheet_atom_A": 2.92, "cell_moment_muB": {"r²SCAN+rVV10": 1.0, "HSE06+rVV10": 1.0, "rev-vdW-DF2": 1.0, "RPBE": 1.0}, "highest_filled_and_lowest_empty_level_from_the_upper_vacuum_eV": {"r²SCAN+rVV10": [-5.34, -5.05], "HSE06+rVV10": [-5.42, -4.86]}, "energy_of_bending_the_sheet_alone_eV": 4.4}, "lower_minimum_with_an_atom_of_the_sheet_out_of_its_place": {"under_the_deepest_that_counts_eV": 0.7, "height_A": -0.13, "from_the_axis_A": 1.11, "nearest_neighbours_A": {"S": [2.41, 2.41, 2.52, 2.52], "Sn": [3.01, 3.01]}, "sheet_bonds_opened": ["S–Sn from 2.58 to 4.52 Å", "S–Sn from 2.74 to 4.52 Å", "S–Sn from 2.44 to 3.14 Å", "S–Sn from 2.54 to 5.59 Å", "S–Sn from 2.51 to 4.77 Å"], "sheet_bonds_made": ["S–Sn from 4.89 to 2.59 Å", "S–Sn from 2.97 to 2.50 Å"]}, "path": {"about": "From above to below, in r²SCAN+rVV10, without the finer mesh. Energies count from the landing from above, and the images' include the smearing's entropy.", "steps": [{"minimum_eV": 0.0, "height_A": 1.36, "nearest_neighbours_A": {"S": [2.3, 2.3], "Sn": [2.7, 2.84, 2.84]}}, {"hop": "climbed", "images_height_A": [1.36, 1.52, 1.2, 1.22, 1.38, 1.46, 1.4, 0.14, -0.03], "images_eV": [0.0, 0.45, 1.42, 0.61, -0.18, 0.35, -0.31, 0.16, -0.51], "images_cell_moment_muB": [1.0, 1.0, 1.0, 1.0, 1.0, 1.0, 1.0, 1.0, 1.0], "its_dips_relaxed": [{"minimum_eV": -0.34, "height_A": 1.47, "nearest_neighbours_A": {"S": [2.28, 2.31, 2.32], "Sn": [2.87, 2.9]}}, {"minimum_eV": -0.34, "height_A": 1.47, "nearest_neighbours_A": {"S": [2.28, 2.31, 2.32], "Sn": [2.87, 2.9]}}]}, {"minimum_eV": -0.51, "height_A": -0.03, "nearest_neighbours_A": {"S": [2.44, 2.44, 2.54, 2.54], "Sn": [2.95, 2.95]}}, {"hop": "climbed", "top_eV": 0.77, "images_height_A": [-0.03, -0.11, 0.17, 0.21, -0.31, -0.31], "images_eV": [-0.51, -0.69, 0.51, 0.77, 0.19, 0.19], "images_cell_moment_muB": [1.0, 1.0, 1.0, 1.0, 1.0, 1.0], "its_dips_relaxed": [{"minimum_eV": -0.7, "height_A": -0.13, "nearest_neighbours_A": {"S": [2.41, 2.41, 2.52, 2.52], "Sn": [3.01, 3.01]}}]}, {"minimum_eV": 0.19, "height_A": -0.31, "nearest_neighbours_A": {"S": [2.38, 2.44, 2.46], "Sn": [2.93, 2.96, 3.05]}}, {"hop": "climbed", "top_eV": "at one of its ends", "images_height_A": [-0.31, -0.17, -0.24, -0.28, -0.43], "images_eV": [0.19, -0.03, 0.24, 0.49, 0.92], "images_cell_moment_muB": [1.0, 1.0, 1.0, 1.0, 1.0], "its_dips_relaxed": [{"minimum_eV": -0.07, "height_A": -0.16, "nearest_neighbours_A": {"S": [2.28, 2.4, 2.53, 2.58], "Sn": [3.11, 3.13]}}]}, {"minimum_eV": 0.92, "height_A": -0.43, "nearest_neighbours_A": {"S": [2.16, 2.52, 2.77], "Sn": [2.91, 3.01]}}, {"hop": "climbed", "top_eV": 1.4, "images_height_A": [-0.43, -0.4, -1.09, -1.19, -1.26], "images_eV": [0.92, 1.05, 1.4, 1.12, 1.0], "images_cell_moment_muB": [1.0, 1.0, 1.0, 1.0, 1.0]}, {"minimum_eV": 1.0, "height_A": -1.26, "nearest_neighbours_A": {"S": [2.14, 2.5], "Sn": [2.84, 2.94, 3.06, 3.17]}}, {"hop": "climbed", "top_eV": 1.33, "images_height_A": [-1.26, -1.7, -1.33, -1.47, -1.52, -1.56], "images_eV": [1.0, 1.06, 1.33, 0.97, 0.48, 0.37], "images_cell_moment_muB": [1.0, 1.0, 1.0, 1.0, 1.0, 1.0]}, {"minimum_eV": 0.37, "height_A": -1.56, "nearest_neighbours_A": {"S": [2.18, 2.31], "Sn": [2.78, 2.83, 2.85]}}, {"hop": "climbed", "top_eV": 0.39, "images_height_A": [-1.56, -1.55, -1.56, -1.35, -1.39, -1.36], "images_eV": [0.37, 0.39, 0.37, 0.26, 0.17, 0.0], "images_cell_moment_muB": [1.0, 1.0, 1.0, 1.0, 1.0, 1.0]}, {"minimum_eV": 0.0, "height_A": -1.36, "nearest_neighbours_A": {"S": [2.3, 2.3], "Sn": [2.7, 2.84, 2.84]}}], "crosses_this_far_from_the_axis_A": 1.2, "higher_paths_tops_eV": [1.64]}, "structures": {"about": "Cartesian positions in Å, from r²SCAN+rVV10, of the guest and of 24 of the sheet's atoms about its way.", "cell": [[14.62, 0.0, 0.0], [-7.31, 12.662, 0.0], [0.0, 0.0, 17.0]], "empty": ["Sn -0.93 1.43 -0.62", "Sn -2.73 4.71 -0.12", "S -0.83 3.43 1.08", "S -2.94 2.68 -1.66", "Sn 2.73 -4.71 0.12", "Sn 0.93 -1.43 0.62", "S 2.94 -2.68 1.66", "S 0.83 -3.43 -1.08", "Sn 2.96 1.70 -0.58", "S 4.48 0.63 1.28", "S 2.75 -0.53 -1.54", "Sn 0.91 4.70 -0.26", "S 2.71 3.53 1.17", "S 1.10 2.77 -1.89", "Sn 4.54 -1.55 -0.04", "S -4.83 -2.78 1.72", "Sn -4.54 1.55 0.04", "S -2.75 0.53 1.54", "S -4.48 -0.63 -1.28", "S -4.50 3.69 1.45", "Sn -0.91 -4.70 0.26", "Sn -2.96 -1.70 0.58", "S -1.10 -2.77 1.89", "S -2.71 -3.53 -1.17"], "landing_from_above": ["Nb -1.04 -0.60 1.36", "Sn -0.81 1.73 -0.25", "Sn -2.73 4.78 0.01", "S -0.87 3.67 1.39", "S -2.82 2.63 -1.45", "Sn 2.77 -4.76 0.01", "Sn 1.10 -1.57 -0.25", "S 2.75 -2.59 1.39", "S 0.87 -3.76 -1.45", "Sn 2.63 1.52 0.27", "S 4.72 0.40 1.55", "S 2.86 -0.60 -1.65", "Sn 0.95 4.77 -0.07", "S 2.71 3.89 1.55", "S 0.91 2.78 -1.65", "Sn 4.60 -1.56 -0.07", "S -4.58 -2.64 1.34", "Sn -4.59 1.62 0.09", "S -2.90 0.64 1.90", "S -4.60 -0.44 -1.53", "S -4.55 3.74 1.51", "Sn -0.89 -4.78 0.09", "Sn -2.90 -1.68 -0.26", "S -0.90 -2.83 1.90", "S -2.68 -3.77 -1.53"], "top_of_the_path": ["Nb -1.16 -0.56 1.25", "Sn 0.38 1.90 1.95", "Sn -2.75 4.62 0.07", "S -0.92 4.02 1.89", "S -2.68 2.56 -1.30", "Sn 2.75 -4.78 -0.04", "Sn 1.03 -1.54 -0.33", "S 2.73 -2.55 1.26", "S 0.87 -3.71 -1.53", "Sn 2.94 1.63 -0.42", "S 4.46 0.52 1.22", "S 2.82 -0.55 -1.79", "Sn 0.87 4.78 0.21", "S 2.74 3.54 1.48", "S 0.55 2.07 -0.64", "Sn 4.59 -1.63 -0.22", "S -4.58 -2.60 1.20", "Sn -4.55 1.65 -0.02", "S -3.00 0.59 1.92", "S -4.68 -0.42 -1.70", "S -4.67 3.71 1.52", "Sn -0.93 -4.74 0.02", "Sn -2.96 -1.65 -0.49", "S -0.93 -2.71 1.90", "S -2.75 -3.80 -1.65"]}, "run_times": ["relaxation with r²SCAN+rVV10 in our DFT code (3 atoms): 7 s on 8 vCPUs (AMD EPYC).", "starting structures, relaxed by the learned potential PET-MAD-S 1.6 (46 atoms): 40 s on 4 vCPUs (AMD EPYC).", "r²SCAN+rVV10 relaxations in our DFT code, with searches for lower electronic states, 39 runs (46 to 47 atoms): 23 to 1,029 s each on 16 vCPUs (AMD EPYC, AMD EPYC 9755, Intel Xeon).", "a search for resting places and paths, by the learned potential PET-MAD-S 1.6 (47 atoms): 852 s on 8 vCPUs (Intel Xeon).", "r²SCAN+rVV10 climbing elastic band in our DFT code, with a search for lower electronic states at its top, 10 runs (47 atoms): 233 to 1,640 s each on 16 vCPUs (AMD EPYC, AMD EPYC 9755, Intel Xeon).", "single points in our DFT code, with searches for lower electronic states, by r²SCAN+rVV10, rev-vdW-DF2, RPBE, 4 runs (1 to 47 atoms): 87 to 553 s each on 16 vCPUs (AMD EPYC, AMD EPYC 9755, Intel Xeon).", "HSE06+rVV10 single point in our DFT code, started from r²SCAN+rVV10's, with searches for lower electronic states, 2 runs (47 atoms): 16 to 18 s each on one H100.", "single points in our DFT code, with searches for lower electronic states, by r²SCAN+rVV10 (46 atoms): 275 s on 16 vCPUs (Intel Xeon).", "HSE06+rVV10 single point in our DFT code, started from r²SCAN+rVV10's, with searches for lower electronic states, 2 runs (1 to 46 atoms): 16 to 21 s each on one H200.", "r²SCAN+rVV10 relaxation of the solid metal in our DFT code (1 atoms): 13 s on 8 vCPUs (AMD EPYC)."]}